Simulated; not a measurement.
{"formula": "Eu2B5O9(OH)·H2O", "space_group": "P1", "property": "band gap", "method": {"name": "HSE06, without phonons or spin–orbit coupling", "program": "our DFT code", "known_error": "In our tests on three rock-salt chalcogenides of divalent europium, HSE06's gap was 1 to 1.5 eV narrower than the measured one, and we have no test on its other compounds."}, "notes": ["With divalent europium this gap depends on the code: VASP's is usually about 0.3 eV narrower than our DFT code's.", "HSE06 with spin–orbit coupling isn't set up here for magnets.", "Coordinates of k are in the reciprocal axes of the conventional cell.", "The remaining notes are on the crystal's structure and ground state.", "r²SCAN can make the volume of a compound of divalent Eu 5% too small.", "r²SCAN puts europium's filled 4f states too high, so the real gap may be much wider than r²SCAN's.", "r²SCAN can choose the wrong magnetic order, or give one to a crystal that really has none."], "caution": "The crystal's structure or ground state is in some doubt; see the notes after the results.", "structure": {"cell": {"a": 6.382, "b": 6.495, "c": 6.518, "alpha": 76.21, "beta": 60.87, "gamma": 61.37}, "sites": [["Eu", "1a", 0, 0, 0], ["Eu", "1a", 0.1779, 0.3902, 0.4174], ["H", "1a", 0.0551, 0.9184, 0.482], ["H", "1a", 0.3679, 0.8808, 0.5023], ["H", "1a", 0.7849, 0.9036, 0.5413], ["B", "1a", 0.3381, 0.3454, 0.9241], ["B", "1a", 0.5766, 0.4388, 0.5127], ["B", "1a", 0.5856, 0.5852, 0.8292], ["B", "1a", 0.5914, 0.9035, 0.9786], ["B", "1a", 0.8282, 0.4929, 0.0716], ["O", "1a", 0.0825, 0.3414, 0.0751], ["O", "1a", 0.1851, 0.996, 0.5615], ["O", "1a", 0.3483, 0.5463, 0.9753], ["O", "1a", 0.4113, 0.3394, 0.6737], ["O", "1a", 0.5031, 0.8384, 0.8621], ["O", "1a", 0.5341, 0.1324, 0.9942], ["O", "1a", 0.6295, 0.4256, 0.2851], ["O", "1a", 0.6716, 0.5498, 0.5765], ["O", "1a", 0.7572, 0.744, 0.0756], ["O", "1a", 0.8202, 0.4409, 0.87], ["O", "1a", 0.9676, 0.8568, 0.4243]], "relaxed_in": "r²SCAN", "starting_structure": "a guess, made by putting other elements into another crystal's structure, and relaxing or resizing it with learned potentials"}, "values": {"band_gap_eV": 3.09, "gap_type": "direct", "valence_top_at": "Γ", "conduction_bottom_at": "Γ", "least_direct_gap_eV": 3.09, "band_gap_with_spin_orbit_eV": null}, "ground_state": {"method": "r²SCAN", "program": "our DFT code", "energy_above_hull_meV_per_atom": 7, "band_gap_eV": 0.85, "magnetic_order": "ferromagnetic", "kind_of_order_is_decided_in_this_method": false}, "notes_on_the_results": {"notes": ["Both edges belong to the majority spin.", "The valence bands are as high at the zone-boundary point k = (0, 0.5, 0.5), to within 0.01 eV.", "The remaining notes are on the crystal's structure and ground state.", "Going by its formulas, the lowest mixture of competing phases holds more trivalent Eu than the crystal does. r²SCAN binds that ion too weakly, and so puts the crystal too low against that mixture.", "The magnetic order is undecided, since the lowest states are too close to rank with confidence.", "The gap depends on the order: in r²SCAN and on the same k-points, another state, with opposed spins and no net moment, has a gap that is 0.09 eV wider."]}, "run_times": {"this_property": ["Our DFT code, HSE06 single point with band energies (21 atoms, 48 k-points, bands at 4 k-points, spin-polarised): 1.8 min on 16 vCPUs (Intel Xeon)."]}}